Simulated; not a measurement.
{"formula": "Cs3Ag2Br6", "space_group": "I4/mmm", "property": "plasma frequency and Fermi velocity", "method": {"name": "r²SCAN+rVV10", "program": "The DFT code and BoltzTraP2 26.3.1", "known_error": "In our tests on 28 metals, its plasma frequencies missed the measured ones by 13% in the median and were mostly too high, most of all in the magnets Fe and FeSn, at 1.7 and 2.6 times the measured."}, "notes": ["BoltzTraP2 interpolated the bands from 157 irreducible k-points. The sums over the Fermi surface are at 300 K, without spin–orbit coupling. The plasma frequency is Drude's, unscreened. All electrons are taken to have one mean free path λ, which isn't calculated. Correlations that make electrons heavier are left out."], "caution": "Some of these results are doubtful; see the notes after them.", "values": {"plasma_frequency_eV": 1.91, "rms_fermi_velocity_1e5_m_per_s": 6.03, "resistivity_times_mean_free_path_1e-16_ohm_m2": 81.8, "lowest_plasma_frequency_eV": 0.02, "highest_plasma_frequency_eV": 2.33, "resistivity_times_mean_free_path_along_best_axis_1e-16_ohm_m2": 54.6, "resistivity_times_mean_free_path_along_worst_axis_1e-16_ohm_m2": null}, "structure": {"cell": {"a": 5.261, "c": 28.997}, "sites": [["Cs", "2a", 0, 0, 0], ["Cs", "4e", 0, 0, 0.1801], ["Ag", "4e", 0, 0, 0.3976], ["Br", "4e", 0, 0, 0.3031], ["Br", "8g", 0, 0.5, 0.0853]], "relaxed_in": "r²SCAN+rVV10", "starting_structure": "a calculated one from the Alexandria database"}, "ground_state": {"method": "r²SCAN+rVV10", "program": "dft", "energy_above_hull_meV_per_atom": 16, "magnetic_order": "none"}, "notes_on_the_results": {"notes": ["The plasma frequency is 2.33 eV in the ab plane and 0.02 along c, with a root mean square of 1.91. On their own k-mesh, these sums have 0.14 states per eV and atom at the Fermi level.", "The resistivity times λ is 54.6 × 10⁻¹⁶ Ω m² in the ab plane and over 100000 along c, with a harmonic mean of 81.8. A product of over 999 isn't given as a value, since it is only rough, and the k-mesh's noise can make it far too low.", "A plasma frequency under 0.2 eV may be mostly the k-mesh's noise.", "The remaining notes are on the crystal's structure and ground state.", "By the formula's charges, there are holes on its Ag or its anions, which r²SCAN+rVV10 may spread too far. So the real crystal may have moments or a gap, as most other salts with such holes do in our calculations."]}, "run_times": {"this_property": ["r²SCAN+rVV10 single point with band energies, 5 runs (11 atoms, 128 k-points): from 13 s (bands at 30 k-points) to 36 s (bands at 320 k-points) on 16 vCPUs (Intel Xeon), summing to 1.9 min.", "BoltzTraP2, band interpolation and Boltzmann transport, 3 runs (11 atoms, 3 bands): from 2 s (30 irreducible k-points) to 3 s (157 irreducible k-points) on 4 vCPUs (AMD EPYC), summing to 7 s.", "Together these used 31 vCPU-minutes."]}}